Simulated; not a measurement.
{"formula": "NbRh3", "space_group": "Pm-3m", "property": "relaxed structure and ground state", "method": {"name": "AM05", "program": "VASP 6.6.1", "in_general": "The crystal is relaxed with density functional theory in VASP, a plane-wave PAW code, using AM05, a GGA functional, with spin. DFT starts from a learned potential's guess (PET-MAD or PET-OMat) where that lies near the starting structure, and from the starting structure too where the guess goes far. A few collinear magnetic orders are tried wherever a moment survives, and the relaxation keeps the starting symmetry unless such an order lowers it. All this is at 0 K, for perfectly ordered crystals, without zero-point energy, spin–orbit coupling, a Hubbard U or long-range dispersion forces. VASP gives the energies, forces and stresses, and our own optimiser moves the atoms and the cell, with the stress corrected for the finite cutoff."}, "structure": {"cell": {"a": 3.839}, "sites": [["Nb", "1a", 0, 0, 0], ["Rh", "3c", 0, 0.5, 0.5]], "relaxed_in": "AM05", "starting_structure": "a measured one from the Crystallography Open Database", "before_relaxation": {"space_group": "Pm-3m", "cell": {"a": 3.857}, "sites": [["Nb", "1a", 0, 0, 0], ["Rh", "3c", 0, 0.5, 0.5]]}}, "values": {"volume_Å3_per_atom": 14.14, "density_g_per_cm3": 11.79, "formation_energy_eV_per_atom": -0.543, "band_gap_eV": 0.0, "magnetic_order": "none"}, "measured": ["Measured at an unlisted temperature: a = 3.857 Å (Transactions of the Metallurgical Society of AIME 230, 1250, 1964; COD 1539040). The relaxed volume is 1.4% smaller."], "notes_on_the_results": {"notes": ["Relaxed NbRh₃: space group Pm-3m, 4 atoms in the primitive cell, 14.14 Å³ per atom, 11.79 g/cm³", "Neighbours: Nb has 12 Rh at 2.71 Å [cuboctahedron]. Rh has 4 Nb at 2.71 Å and 8 Rh at 2.71 Å [cuboctahedron]. The shortest Nb–Nb distance is 3.84 Å.", "Formation energy: −0.543 eV per atom, from bcc Nb (space group Im-3m) and fcc Rh (space group Fm-3m).", "Magnetism: no moments. No lower state came from starting with parallel spins.", "Band gap (AM05): none, so it is a metal. The density of states at the Fermi level, averaged over about 0.1 eV, is 0.52 per eV per atom."]}, "run_times": {"this_calculation": ["VASP, AM05 single point, 3 runs (4 atoms, light settings): from 13 s (500 k-points) to 31 s (500 k-points, spin-polarised) on 16 vCPUs (AMD EPYC), summing to 59 s.", "The learned potential PET-OMat, finite-difference Hessian to precondition DFT's relaxation, 2 runs (4 atoms): 7 to 8 s each on 4 vCPUs (AMD EPYC).", "VASP, AM05 relaxation, 2 runs (4 atoms, 3 steps): 35 s (500 k-points) and 85 s (2,048 k-points) on 16 vCPUs (AMD EPYC).", "VASP, AM05 single point with band energies (4 atoms, 686 k-points, bands at 85 k-points): 29 s on 16 vCPUs (AMD EPYC).", "Together these used 56 vCPU-minutes."]}}